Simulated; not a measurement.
{"formula": "CuGaCOCl4", "space_group": "P-1", "property": "Seebeck coefficient against doping and temperature", "of": {"carriers": "holes"}, "method": {"name": "Boltzmann equation at a constant relaxation time, on r²SCAN's bands with spin–orbit coupling and without rVV10", "program": "The DFT code and BoltzTraP2 26.3.1", "known_error": "In our only tests with gaps over 1 eV in r²SCAN, on three oxides and TiCoSb, whose gaps reach 2.2 eV, it fell short of all 14 measured coefficients, typically by a third."}, "notes": ["BoltzTraP2 interpolated the bands from 178 k-points that symmetry leaves distinct, and misses further points near the edges by about 1 meV.", "Each mass is that of one parabolic band with as many holes and the same conductivity or Seebeck coefficient.", "The values without an axis are for grains of all orientations side by side. In so low a symmetry the axes are the conductivity's principal ones, which are found anew at each doping and temperature.", "While one sign of carrier conducts, the coefficient depends on how the relaxation time changes with energy, and not on its length. The second set of values has scattering in proportion to the density of states, which in doped crystals missed measurements by more, nearly always falling short, and sometimes had the wrong sign.", "Doping only moves the Fermi level in the static crystal's bands, which is crude at 10²¹ per cm³. Phonon drag and polarons are left out, and whether the crystal can be so doped or so heated isn't calculated.", "The remaining notes are on the crystal's structure and ground state.", "r²SCAN binds monovalent Cu in halides too weakly against divalent Cu and the metal, by 0.3 to 0.5 eV for each Cu atom in our tests against measurement. So it makes the real CuCl, CuBr and CuI unstable, and halides with less Cu too stable.", "r²SCAN+rVV10 puts Cu's and Ag's filled d levels too high, so such a compound's gap is typically 1 to 2 eV too narrow, and can close."], "caution": "Some of these results are doubtful; see the notes after them.", "values": {"net_doping_per_cm3": [1e+18, 1e+19, 1e+20, 1e+21], "seebeck_coefficient_microvolt_per_K": {"300 K": [761, 563, 364, 162], "600 K": [806, 608, 409, 209], "900 K": [832, 634, 435, 236]}, "seebeck_coefficient_with_scattering_by_density_of_states_microvolt_per_K": {"300 K": [746, 548, 350, 153], "600 K": [813, 614, 416, 220], "900 K": [846, 648, 449, 252]}, "seebeck_coefficient_by_axis_microvolt_per_K": {"best conducting": {"300 K": [761, 562, 364, 162], "600 K": [798, 599, 400, 200], "900 K": [833, 635, 437, 244]}, "second": {"300 K": [753, 554, 355, 151], "600 K": [803, 604, 406, 211], "900 K": [832, 634, 435, 231]}, "third": {"300 K": [791, 593, 394, 197], "600 K": [836, 638, 439, 230], "900 K": [829, 630, 431, 223]}}, "conductivity_over_relaxation_time_1e18_per_ohm_m_s": {"300 K": [0.0014, 0.014, 0.14, 1.2], "600 K": [0.0008, 0.008, 0.079, 0.73], "900 K": [0.00058, 0.0058, 0.057, 0.54]}, "conductivity_over_relaxation_time_by_axis_1e18_per_ohm_m_s": {"best conducting": {"300 K": [0.002, 0.02, 0.2, 1.8], "600 K": [0.0011, 0.011, 0.11, 1.0], "900 K": [0.00079, 0.0079, 0.079, 0.74]}, "second": {"300 K": [0.0016, 0.016, 0.16, 1.3], "600 K": [0.00087, 0.0087, 0.086, 0.78], "900 K": [0.00063, 0.0063, 0.063, 0.59]}, "third": {"300 K": [0.00052, 0.0051, 0.051, 0.47], "600 K": [0.0004, 0.004, 0.04, 0.37], "900 K": [0.00031, 0.0031, 0.031, 0.28]}}, "fermi_level_below_the_valence_band_top_eV": {"300 K": [-0.19, -0.13, -0.07, 0.0], "600 K": [-0.42, -0.3, -0.18, -0.06], "900 K": [-0.66, -0.48, -0.3, -0.12]}, "conductivity_mass_in_electron_masses": {"300 K": [20, 20, 21, 24], "600 K": [35, 35, 36, 39], "900 K": [49, 49, 49, 52]}, "seebeck_mass_in_electron_masses": {"300 K": [8.0, 8.0, 7.9, 6.9], "600 K": [5.6, 5.6, 5.6, 5.2], "900 K": [4.6, 4.6, 4.6, 4.3]}, "highest_power_factor_over_relaxation_time_1e10_W_per_m_K2_s": {"300 K": 3.3, "600 K": 3.2, "900 K": 3.0}, "doping_at_that_power_factor_per_cm3": {"300 K": 7e+20, "600 K": 1e+21, "900 K": 1e+21}, "seebeck_coefficient_at_that_power_factor_microvolt_per_K": {"300 K": 200, "600 K": 209, "900 K": 236}, "gap_of_these_bands_eV": 3.75}, "structure": {"cell": {"a": 6.909, "b": 6.66, "c": 8.466, "alpha": 69.74, "beta": 84.82, "gamma": 86.34}, "sites": [["Cu", "2i", 0.2426, 0.0258, 0.2264], ["Ga", "2i", 0.2497, 0.2183, 0.761], ["C", "2i", 0.2639, 0.2937, 0.2271], ["O", "2i", 0.2852, 0.4559, 0.237], ["Cl", "2i", 0.017, 0.1828, 0.6112], ["Cl", "2i", 0.2118, 0.5053, 0.8215], ["Cl", "2i", 0.2561, 0.9245, 0.9883], ["Cl", "2i", 0.4794, 0.7903, 0.3949]], "relaxed_in": "r²SCAN+rVV10", "starting_structure": "a calculated one from the Materials Cloud three-dimensional crystals database, as copied in the data set Massive Atomic Diversity"}, "ground_state": {"method": "r²SCAN+rVV10", "program": "dft", "energy_above_hull_meV_per_atom": 75, "magnetic_order": "none"}, "notes_on_the_results": {"notes": ["The holes are so heavy that they may hop rather than move in bands, which the calculation assumes.", "The bands have a gap of 3.75 eV, against a gap of 3.76 eV without spin–orbit coupling.", "Within 0.3 eV of their top, the valence bands have maxima at the zone-boundary point k = (0.5, 0, 0) (one valley), at the zone-boundary point k = (0, 0, 0.5) (one valley, 0.18 eV lower) and at Γ (one valley, 0.27 eV lower). Here k is in the reciprocal axes of the conventional cell. Valleys with a barrier of under 15 meV between them count as one.", "The highest power factor is sought among the dopings of 10¹⁷ to 10²¹ per cm³ that give the coefficient the carriers' own sign, and leave the Fermi level within 0.5 eV of the gap. At 600 and 900 K it is still rising at one of those limits.", "The remaining notes are on the crystal's structure and ground state.", "The crystal's relaxation moved far from the starting structure."]}, "run_times": {"this_property": ["r²SCAN single point (16 atoms, 32 k-points): 17 s on 4 vCPUs (AMD EPYC).", "r²SCAN single point (16 atoms, 120 k-points): 14 s on 16 vCPUs (AMD EPYC).", "r²SCAN single point with band energies, 2 runs (16 atoms, 32 k-points): 11 s (bands at 45 k-points) and 19 s (bands at 105 k-points) on 16 vCPUs (AMD EPYC).", "r²SCAN+SOC single point with band energies, 2 runs (16 atoms, 32 k-points): 30 s (bands at 61 k-points) and 85 s (bands at 157 k-points) on 16 vCPUs (AMD EPYC).", "BoltzTraP2, band interpolation and Boltzmann transport (16 atoms, 16 bands, 178 irreducible k-points): 6 s on 4 vCPUs (AMD EPYC).", "BoltzTraP2, band interpolation and search for valleys (16 atoms, 16 bands, 178 irreducible k-points): 3 s on 4 vCPUs (AMD EPYC).", "Together these used 44 vCPU-minutes."]}}